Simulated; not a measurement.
{"conductor": "Cu (fcc)", "grain_boundary": "asymmetric 52.2° boundary (3 -4 0)/(2 -11 10) (Σ75)", "guest": "H", "series": ["One H atom in each repeat of the asymmetric 52.2° boundary (3 -4 0)/(2 -11 10) (Σ75) of Cu (fcc)"], "method_of_the_energies": "Plane-wave PAW DFT in our DFT code, at 0 K, without vibrations or spin–orbit coupling. The periodic cell has 251 atoms, and two boundaries about 15 Å apart, which an inversion makes alike. r²SCAN relaxed its atoms (to 0.015 eV/Å, on a coarser mesh, and without the program's test for saddles) and its third vector. The energies are single points on a mesh of 20 k-points in the whole zone, in a single layer along the normal, with a Gaussian smearing of 0.15 eV extrapolated to none, and with the search for lower electronic states on. Those in PBEsol and RPBE are on r²SCAN's structures, scaled evenly to each method's own bulk volume. The plane waves fade out smoothly around 540 eV in r²SCAN, 510 eV in PBEsol and 510 eV in RPBE. The segregation energy is the cost of moving the guest to the boundary from the perfect crystal, so a negative one favours the boundary. In the perfect crystal the guest has the lowest of 3 forms that r²SCAN relaxed, in holes that a learned potential proposed or in an atom's place. That cell is fixed, and has 144 sites and 78 k-points. Any of the host's atoms that are gained or lost count at the bulk's energy. The clean boundary has the same cutoffs and k-points.", "method_of_the_resistance": "Landauer transmission at zero bias between two semi-infinite perfect crystals, from plane-wave PAW DFT in our DFT code, in r²SCAN, PBEsol and LAK (the meta-GGA of Lebeda, Aschebrock and Kümmel), all on one structure. The junction's potential comes from a slab of 379 atoms, with about 15 Å or more of each crystal, k-points that span 38 Å or more, a Gaussian smearing of 0.1 eV and no search for lower electronic states. Each crystal's potential comes from a bulk run of its own. The plane waves fade out smoothly around 540 eV in r²SCAN, 510 eV in PBEsol and 570 eV in LAK. The conductance per area, G, is averaged over the electrons' energies at 300 K, with the atoms at rest, and is summed over 62 inequivalent k-points in r²SCAN, on a fixed mesh of 12×10. With G₁ and G₂ the perfect crystals' ballistic conductances, the specific resistance is 1/G − (1/G₁ + 1/G₂)/2, a formula that takes the arriving electrons' directions to be randomised. 1 fΩ m² is 10⁻¹⁵ Ω m². The junction is one boundary of the periodic cell, cut midway to the next on each side, and not relaxed again. The program's second, refined self-consistent run was left out.", "structure_found_by": "The clean boundary is the lowest that r²SCAN relaxed after a search on learned potentials. The learned potential PET-MAD relaxed one H atom in each of 176 of the boundary's holes, which gave 151 unlike sites that lie within 4 Å of its plane and beside a disturbed atom. This series takes that potential's three lowest, and others spread evenly over its ranks. This one was number 78 from the lowest, and r²SCAN relaxed it, with no annealing. The guests repeat with the cell.", "tests": "For three lone O and C atoms at such boundaries in Ru and Cu, finer meshes at the boundary changed the segregation energy by at most 0.025 eV (2.5%). A finer sum over k-points, with 15 Å of each crystal in place of 11, changed the added resistance by at most 3% of itself. Thicker grains weren't tested with a guest. Without one, grains about 1.7 times as thick changed the resistance by 7% in MoSi2, by 4% in Cu and by under 2% in seven other conductors. On 15 ordered grain boundaries in 11 conductors, 25 Å of each crystal in the slab changed the resistance by at most 0.5%. As a second code, SIESTA with TBtrans repeated 21 of our smaller general boundaries and faults in PBEsol, on the same structures and by the same formula. Of those, 9 had guests, and all were drawn at random. Our DFT code's whole resistance differed from SIESTA's by a median 0.9%, and by at most 19%.", "lab_check": "We found no usable measurement of what a known amount of an impurity adds to a boundary's resistance. On elemental metals' clean boundaries this method missed its lab check, as in earlier studies, since real polycrystals resisted up to several times as much. These energies haven't been compared with measurements.", "geometry": {"chosen": "At random, from the boundaries with unlike planes on the two sides that fit a small periodic cell, are turned by over 15° and lie over 10° from a symmetric one, leaving out those near Σ3 to Σ11. It stands for a general boundary, but isn't a draw from a real film's.", "lower grain": {"plane": "(3 -4 0)", "along_x": "[4 3 1]"}, "upper grain": {"plane": "(2 -11 10)", "along_x": "[5 0 -1]"}, "disorientation_deg": 52.2, "that_smallest_equivalent_rotation's_axis_from_the_boundary's_normal_deg": 90, "sigma": 75, "largest_strain_of_either_grain_in_the_plane_percent": 0.0, "r²SCAN_lattice_constants_A": [3.576, 3.576, 3.576]}, "guests_per_nm2": 1.04, "segregation_energy_eV": {"r²SCAN": 0.03, "PBEsol": 0.05, "RPBE": 0.04}, "resistance": {"r²SCAN": {"specific_resistance_fOhm_m2": 0.223, "conductance_per_fOhm_m2": 0.9269, "perfect_crystal's_ballistic_conductance_per_fOhm_m2": 1.17, "percent_of_channels_reflected": 20.6, "percent_that_must_reflect_for_want_of_a_channel_at_the_same_wavevector_of_this_cell": 3.0, "change_in_the_resistance_on_every_other_k_point_percent": 0.8}, "PBEsol": {"specific_resistance_fOhm_m2": 0.219, "conductance_per_fOhm_m2": 0.9304, "perfect_crystal's_ballistic_conductance_per_fOhm_m2": 1.17, "percent_of_channels_reflected": 20.4, "percent_that_must_reflect_for_want_of_a_channel_at_the_same_wavevector_of_this_cell": 3.0, "change_in_the_resistance_on_every_other_k_point_percent": 0.8}, "LAK": {"specific_resistance_fOhm_m2": 0.231, "conductance_per_fOhm_m2": 0.9185, "perfect_crystal's_ballistic_conductance_per_fOhm_m2": 1.17, "percent_of_channels_reflected": 21.2, "percent_that_must_reflect_for_want_of_a_channel_at_the_same_wavevector_of_this_cell": 3.0, "change_in_the_resistance_on_every_other_k_point_percent": 0.3}}, "its_range_across_methods_as_percent_of_their_mean": 5.3, "resistivity_that_one_such_boundary_across_a_line_every_10_nm_would_add_uOhm_cm": {"r²SCAN": 2.23, "PBEsol": 2.19, "LAK": 2.31}, "the_clean_boundary": {"r²SCAN_energy_J_m2": 0.93, "specific_resistance_fOhm_m2": {"r²SCAN": 0.196, "PBEsol": 0.195, "LAK": 0.202}}, "added_resistance": {"fOhm_m2": {"r²SCAN": 0.027, "PBEsol": 0.024, "LAK": 0.029}, "as_percent_of_the_clean": {"r²SCAN": 13.7, "PBEsol": 12.4, "LAK": 14.6}, "agreement": "Every method has the resistance rise.", "fOhm_m2_on_every_other_k_point": {"r²SCAN": 0.026, "PBEsol": 0.023, "LAK": 0.029}}, "the_boundary": {"about": "In r²SCAN, against the perfect crystal with as many atoms. An atom is disturbed if its dozen or so nearest neighbours lie, as a root mean square, over 0.25 Å from their places on either side. Those counts, the distances and the holes are of the host's atoms alone. A guest's neighbours reach to 1.25 times its shortest bond to another element, allowing for the atoms' sizes.", "guests": [{"height_over_the_boundary's_plane_A": -2.0, "neighbours_A": [["Cu", 1.71], ["Cu", 1.72], ["Cu", 1.72], ["Cu", 1.75]], "Voronoi_volume_A3": 7.4, "Bader_charge_e": -0.27}], "the_guest_in_the_bulk": {"sort": "an added atom", "neighbours_A": [["Cu", 1.83], ["Cu", 1.83], ["Cu", 1.83], ["Cu", 1.83], ["Cu", 1.83], ["Cu", 1.83]], "Voronoi_volume_A3": 6.1, "Bader_charge_e": -0.28}, "farthest_that_a_host_atom_moved_A": 0.29, "with_the_guests": {"repeat's_area_A2": 95.9, "excess_volume_A3_per_A2": 0.24, "disturbed_atoms_per_nm2": 38.6, "thickness_of_their_layer_A": 6.0, "change_in_pairs_within_3.05_A_per_nm2": {"Cu–Cu": -14.6}, "shortest_distances_A": {"Cu–Cu": {"here": 2.3, "in_the_bulk": 2.53}}, "roomiest_hole's_distance_to_its_atoms_A": {"here": 2.03, "in_the_bulk": 1.79}}, "clean": {"repeat's_area_A2": 95.9, "excess_volume_A3_per_A2": 0.21, "disturbed_atoms_per_nm2": 38.6, "thickness_of_their_layer_A": 5.9, "change_in_pairs_within_3.05_A_per_nm2": {"Cu–Cu": -10.4}, "shortest_distances_A": {"Cu–Cu": {"here": 2.29, "in_the_bulk": 2.53}}, "roomiest_hole's_distance_to_its_atoms_A": {"here": 2.0, "in_the_bulk": 1.79}}}, "structure": {"repeat_in_the_plane_A": [[9.1162, 0.0, 0.0], [2.1037, 10.5187, 0.0]], "lower_crystal": {"fills_the_heights_below_A": -0.179, "vectors_A": [[0.7012, 3.5062, 0.0], [-8.415, 3.5062, 0.0], [-2.4544, 0.4909, 0.3576]], "atoms_A": [["Cu", 9.817, 3.506, 0.0]]}, "atoms_between_A": [["Cu", 0.696, 3.497, -0.011], ["Cu", 0.0, 0.0, 0.0], ["Cu", 1.407, 7.021, 0.011], ["Cu", 8.061, 7.503, 0.347], ["Cu", 6.652, 0.494, 0.374], ["Cu", 7.363, 3.997, 0.374], ["Cu", 5.61, 7.992, 0.704], ["Cu", 4.199, 0.978, 0.717], ["Cu", 4.91, 4.494, 0.725], ["Cu", 2.451, 4.987, 1.048], ["Cu", 3.153, 8.489, 1.061], ["Cu", 1.748, 1.46, 1.062], ["Cu", 9.805, 8.98, 1.432], ["Cu", 9.121, 5.482, 1.437], ["Cu", 8.395, 1.956, 1.442], ["Cu", 6.663, 5.968, 1.79], ["Cu", 7.346, 9.453, 1.793], ["Cu", 5.951, 2.464, 1.798], ["Cu", 4.204, 6.463, 2.124], ["Cu", 4.895, 9.936, 2.147], ["Cu", 3.505, 2.948, 2.157], ["Cu", 1.037, 3.434, 2.448], ["Cu", 2.428, 10.434, 2.488], ["Cu", 1.752, 6.962, 2.507], ["Cu", 8.41, 7.448, 2.853], ["Cu", 7.726, 3.956, 2.873], ["Cu", 6.974, 0.397, 2.892], ["Cu", 4.537, 0.89, 3.201], ["Cu", 5.938, 7.909, 3.227], ["Cu", 5.274, 4.451, 3.252], ["Cu", 2.796, 4.934, 3.516], ["Cu", 2.087, 1.369, 3.541], ["Cu", 3.48, 8.406, 3.581], ["Cu", 8.722, 1.865, 3.92], ["Cu", 10.13, 8.902, 3.942], ["Cu", 9.491, 5.451, 3.943], ["Cu", 6.314, 2.414, 4.259], ["Cu", 7.046, 5.949, 4.314], ["Cu", 7.645, 9.339, 4.333], ["Cu", 4.525, 6.396, 4.633], ["Cu", 3.878, 2.909, 4.645], ["Cu", 5.202, 9.822, 4.685], ["Cu", 1.355, 3.355, 4.843], ["Cu", 2.727, 10.345, 4.966], ["Cu", 2.094, 6.937, 5.077], ["Cu", 8.109, 3.925, 5.348], ["Cu", 8.751, 7.389, 5.381], ["Cu", 7.242, 0.282, 5.428], ["Cu", 4.838, 0.788, 5.635], ["Cu", 5.757, 4.533, 5.804], ["Cu", 6.204, 7.777, 5.823], ["Cu", 3.053, 4.82, 5.937], ["Cu", 2.363, 1.287, 6.025], ["H", 3.869, 2.102, 6.158], ["Cu", 3.79, 8.363, 6.186], ["Cu", 8.969, 1.76, 6.395], ["Cu", 9.832, 5.437, 6.497], ["Cu", 10.367, 8.876, 6.511], ["Cu", 6.648, 2.344, 6.645], ["Cu", 7.879, 9.16, 6.951], ["Cu", 4.543, 6.232, 7.118], ["Cu", 1.499, 3.226, 7.188], ["Cu", 7.689, 6.369, 7.313], ["Cu", 5.447, 9.873, 7.347], ["Cu", 4.437, 3.232, 7.369], ["Cu", 3.003, 10.327, 7.386], ["Cu", 2.275, 7.098, 7.778], ["Cu", 8.227, 3.9, 7.781], ["Cu", 5.258, 0.763, 7.954], ["Cu", 7.654, 0.307, 8.12], ["Cu", 2.731, 4.794, 8.358], ["Cu", 5.916, 7.74, 8.36], ["Cu", 2.928, 1.676, 8.487], ["Cu", 6.06, 5.005, 8.55], ["Cu", 9.279, 8.145, 8.69], ["Cu", 6.435, 2.611, 8.981], ["Cu", 9.592, 5.657, 8.988], ["Cu", 3.714, 8.756, 9.137], ["Cu", 0.874, 3.201, 9.432], ["Cu", 1.038, 0.729, 9.496], ["Cu", 4.112, 6.322, 9.559], ["Cu", 7.265, 9.378, 9.624], ["Cu", 4.325, 3.703, 9.818], ["Cu", 7.517, 6.721, 9.886], ["Cu", 4.699, 1.29, 10.117], ["Cu", 10.592, 9.704, 10.206], ["Cu", 7.853, 4.249, 10.219], ["Cu", 1.912, 7.251, 10.318], ["Cu", 8.181, 1.748, 10.362], ["Cu", 5.048, 10.288, 10.714], ["Cu", 2.256, 4.803, 10.737], ["Cu", 5.487, 7.86, 10.847], ["Cu", 2.573, 2.269, 10.914], ["Cu", 5.77, 5.304, 11.105], ["Cu", 8.892, 8.284, 11.271], ["Cu", 6.504, 0.279, 11.317], ["Cu", 6.12, 2.823, 11.404], ["Cu", 9.256, 5.816, 11.535], ["Cu", 3.311, 8.823, 11.736], ["Cu", 9.588, 3.319, 11.837], ["Cu", 0.817, 0.799, 11.886], ["Cu", 3.68, 6.356, 12.012], ["Cu", 6.83, 9.385, 12.262], ["Cu", 3.996, 3.848, 12.287], ["Cu", 7.167, 6.857, 12.44], ["Cu", 4.342, 1.347, 12.448], ["Cu", 7.507, 4.372, 12.727], ["Cu", 10.317, 9.83, 12.784], ["Cu", 7.855, 1.844, 12.87], ["Cu", 1.559, 7.362, 12.874], ["Cu", 1.888, 4.877, 13.185], ["Cu", 4.702, 10.375, 13.295], ["Cu", 5.078, 7.898, 13.357], ["Cu", 2.229, 2.374, 13.375], ["Cu", 5.409, 5.396, 13.616], ["Cu", 8.564, 8.397, 13.819], ["Cu", 6.118, 0.382, 13.836], ["Cu", 5.752, 2.895, 13.854], ["Cu", 8.912, 5.909, 14.053], ["Cu", 2.968, 8.912, 14.295], ["Cu", 9.243, 3.403, 14.309], ["Cu", 0.49, 0.895, 14.356], ["Cu", 3.311, 6.422, 14.5], ["Cu", 3.641, 3.924, 14.774], ["Cu", 6.463, 9.444, 14.796], ["Cu", 3.992, 1.43, 14.882], ["Cu", 6.816, 6.936, 14.951]], "upper_crystal": {"fills_the_heights_above_A": 15.084, "vectors_A": [[9.1162, 0.0, 0.0], [2.1037, 10.5187, 0.0], [0.3506, -2.5011, 0.1192]], "atoms_A": [["Cu", 6.807, 6.937, 15.024]]}}, "run_times": ["relaxations of the guest in the boundary's holes, on the learned potential PET-MAD (251 atoms): 463 s on 32 vCPUs (Intel Xeon).", "r²SCAN relaxation of the boundary with its guest, in our DFT code (251 atoms): 561 s on 16 vCPUs (AMD EPYC 9755).", "r²SCAN single points of the grains' perfect crystals, in our DFT code, 2 runs (1 atoms): 8 to 14 s each on one H200.", "r²SCAN relaxation of the clean boundary, in our DFT code (249 atoms): 11 s on one H200.", "relaxations of the guest in the perfect crystal's holes, on the learned potential PET-MAD (145 atoms): 55 s on 32 vCPUs (Intel Xeon).", "r²SCAN relaxation of the guest in the perfect crystal, in our DFT code, 3 runs (144 to 145 atoms): 13 to 20 s each on one H200.", "r²SCAN single point of the perfect supercell, in our DFT code (144 atoms): 45 s on 16 vCPUs (AMD EPYC).", "r²SCAN single point of the guest in the perfect crystal, in our DFT code (145 atoms): 87 s on one H200.", "r²SCAN single point of the perfect supercell, in our DFT code (144 atoms): 127 s on one H200.", "PBEsol relaxation of the bulk, in our DFT code (1 atoms): 6 s on 16 vCPUs (AMD EPYC).", "PBEsol single point of the guest in the perfect crystal, in our DFT code (145 atoms): 83 s on one H200.", "PBEsol single point of the perfect supercell, in our DFT code (144 atoms): 35 s on one H200.", "RPBE relaxation of the bulk, in our DFT code (1 atoms): 6 s on 16 vCPUs (AMD EPYC).", "RPBE single point of the guest in the perfect crystal, in our DFT code (145 atoms): 66 s on one H200.", "RPBE single point of the perfect supercell, in our DFT code (144 atoms): 41 s on one H200.", "r²SCAN single point of the bicrystal with its guests, in our DFT code (251 atoms): 133 s on one H100.", "PBEsol single point of the bicrystal with its guests, in our DFT code (251 atoms): 40 s on one H100.", "PBEsol single points of the grains' perfect crystals, in our DFT code (1 atoms): 14 s on one H200.", "RPBE single point of the bicrystal with its guests, in our DFT code (251 atoms): 53 s on one H100.", "RPBE single points of the grains' perfect crystals, in our DFT code (1 atoms): 12 s on one H200.", "r²SCAN single point of the bicrystal, in our DFT code (249 atoms): 128 s on one H200.", "PBEsol single point of the bicrystal, in our DFT code (249 atoms): 43 s on one H200.", "RPBE single point of the bicrystal, in our DFT code (249 atoms): 45 s on one H200.", "r²SCAN transmission in our DFT code (379 atoms): 286 s on one H100.", "PBEsol transmission in our DFT code (379 atoms): 242 s on one H100.", "LAK transmission in our DFT code (379 atoms): 303 s on one H100.", "r²SCAN transmission in our DFT code (378 atoms): 236 s on one H200.", "PBEsol transmission in our DFT code (378 atoms): 226 s on one H200.", "LAK transmission in our DFT code (378 atoms): 264 s on one H200.", "r²SCAN relaxation of the boundary with its guests taken out again, in our DFT code (249 atoms): 576 s on 16 vCPUs (Intel Xeon)."]}